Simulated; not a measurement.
{"formula": "Ca2Ni2O5", "space_group": "Pbam", "property": "a calculation that gave no result", "of": {"calculation": "magnetocrystalline anisotropy", "settings": {"functional": "r2SCAN", "self-consistent": false}}, "method": {"name": "magnetocrystalline anisotropy, for the crystal as relaxed in r²SCAN+U (U = 2.4 eV on Ni)", "program": "dft"}, "notes": ["The remaining notes are on the crystal's structure and ground state.", "r²SCAN+U can choose the wrong magnetic order, or give one to a crystal that really has none."], "caution": "The crystal's structure or ground state is in some doubt; see the notes after the results.", "structure": {"cell": {"a": 5.311, "b": 10.048, "c": 3.756}, "sites": [["Ca", "4g", 0.1936, 0.1308, 0], ["Ni", "4h", 0.2313, 0.3737, 0.5], ["O", "2b", 0, 0, 0.5], ["O", "4g", 0.2123, 0.3955, 0], ["O", "4h", 0.0777, 0.711, 0.5]], "relaxed_in": "r²SCAN+U (U = 2.4 eV on Ni)", "starting_structure": "a calculated one from the Materials Project"}, "ground_state": {"method": "r²SCAN+U", "program": "dft", "energy_above_hull_meV_per_atom": 98, "magnetic_order": "ferromagnetic"}, "notes_on_the_results": {"notes": ["The anisotropy is not settled, since the spins' response to spin–orbit coupling could not be solved.", "The remaining notes are on the crystal's structure and ground state.", "The crystal comes out as a metal with its U, which suits insulators: a U favours moments, and an order of charges or orbitals that would open a gap can be missed."]}, "run_times": {"this_calculation": ["r²SCAN single point with force-theorem magnetic anisotropy, stopped by an error (18 atoms, 216 k-points, spin-polarised): 52 s on 16 vCPUs (AMD EPYC)."]}}